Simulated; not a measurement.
{"formula": "Rb2Li5B7O14", "space_group": "Ama2", "property": "spin–orbit splittings at the band edges", "method": {"name": "r²SCAN with spin–orbit coupling", "program": "dft", "known_error": "In our tests on 11 semiconductors with no atom heavier than tellurium, r²SCAN's split-off energies were typically 5% under the measured ones (in Carrier and Wei, arXiv:cond-mat/0403409), while its gaps are usually too narrow, and its spin splittings have had only one test against measurement (Sakano et al., arXiv:1205.3005)."}, "notes": ["The bands, and so the gap, were made self-consistent with spin–orbit coupling, with no atom moved.", "Coordinates of k are in the reciprocal axes of the conventional cell.", "The remaining notes are on the crystal's structure and ground state.", "The gap in r²SCAN is typically 20 to 30% too narrow, by our tests."], "structure": {"cell": {"a": 20.637, "b": 13.455, "c": 4.399}, "sites": [["Rb", "8c", 0.1551, 0.1939, 0], ["Li", "4b", 0.25, 0.3364, 0.5039], ["Li", "8c", 0.0113, 0.084, 0.9859], ["Li", "8c", 0.0629, 0.4842, 0.9825], ["B", "4b", 0.25, 0.098, 0.4981], ["B", "8c", 0.0066, 0.1996, 0.5084], ["B", "8c", 0.1262, 0.4308, 0.5104], ["B", "8c", 0.1895, 0.4363, 0.0066], ["O", "4b", 0.25, 0.1974, 0.4957], ["O", "4b", 0.25, 0.3914, 0.9079], ["O", "8c", 0.0078, 0.2181, 0.8258], ["O", "8c", 0.0186, 0.1091, 0.4115], ["O", "8c", 0.072, 0.4784, 0.4198], ["O", "8c", 0.1334, 0.4049, 0.8172], ["O", "8c", 0.1758, 0.4013, 0.321], ["O", "8c", 0.1919, 0.0457, 0.4987]], "relaxed_in": "r²SCAN", "starting_structure": "a measured one from the Crystallography Open Database"}, "values": {"r²SCAN_gap_without_the_coupling_eV": 4.99, "r²SCAN_gap_with_the_coupling_eV": 4.99, "valence_top_at": "zone-boundary point k = (0, 0.5, 0.5)", "conduction_bottom_at": "Γ", "valence_spin_splitting_meV": 0, "valence_spin_splitting_coefficient_α_eV_Å": "under 0.05", "conduction_spin_splitting_meV": 0, "conduction_spin_splitting_coefficient_α_eV_Å": "under 0.05"}, "ground_state": {"method": "r²SCAN", "program": "dft", "energy_above_hull_meV_per_atom": 0, "magnetic_order": "none"}, "notes_on_the_results": {"notes": ["Without the coupling, neither edge is a threefold level that lies clear of the other bands, so no split-off energy is given.", "Spins at the valence edge: the band's two branches lie within 1 meV of each other. Near the zone-boundary point k = (0, 0.5, 0.5) they have no splitting that is linear in k, or one with a coefficient under 0.05 eV Å. The fit gives about 0.022, which is too small to be resolved here.", "Spins at the conduction edge: the band's two branches lie within 1 meV of each other. Near Γ they have no splitting that is linear in k, or one with a coefficient under 0.05 eV Å."]}, "run_times": {"this_property": ["r²SCAN+SOC single point with band energies (56 atoms, 24 k-points, with a search for the band edges over many further k-points): 3.8 min on 16 vCPUs (AMD EPYC)."]}}